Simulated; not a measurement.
{"step": "Ni(dmap)* → Ni(CH3N(CH3)CH2C(CH3)O)* + H*", "abbreviations": {"dmap": "1-dimethylamino-2-propoxide, C5H12NO"}, "face": "NiSi(111)", "about": "Part of a network of reactions for the thermal atomic layer deposition of NiSi on itself. The slab was cut from the crystal at rev-vdW-DF2's lattice (a = 5.156, b = 3.364, c = 5.600 Å), and is 8.2 Å thick, with its lowest 57% of atoms held and Ni and Si outermost. In rev-vdW-DF2 it had the lowest surface energy, by only 1 to 3%, of 39 endings of 9 low-index faces that aren't polar, each in its smallest cell, at chemical potentials midway between those of the film's equilibria with its two neighbouring solids. In rev-vdW-DF2's tests of this slab with Cl, CO and an adatom, a finer k-mesh than the energies' moved an energy of adsorption by up to 0.01 eV (0.8%), a wider cell (where the site was the same) by 0.009 eV (0.7%), and more held layers by 0.03 eV (2.3%), where the percentages are of those energies' mean size.", "method": "Plane-wave PAW DFT in our DFT code. rev-vdW-DF2 made the structures and vibrations, from starts that learned potentials proposed, and r²SCAN+rVV10, optB88-vdW and RPBE are single points on those structures. optB88-vdW is close kin to rev-vdW-DF2, so their agreement shows little, and RPBE has no dispersion, so it binds large fragments too weakly. A star marks what is adsorbed. Each fragment is alone in its cell on a clean face, where a film that grows is crowded and rough. Energies are electronic, with no zero-point energy unless they say so. The slab is Ni42Si48, with its lowest 51 atoms held, in a cell of 1.16 nm² by 25 Å, with a dipole correction. Its k-mesh is 2×2 shifted for structures and 3×3 shifted for energies, which are extrapolated from a Gaussian smearing of 0.2 eV. Each energy had a search for lower electronic states. rev-vdW-DF2's also tested for a magnet, and the other methods have spin only where it found one. Wavenumbers are with the slab held still, so by the reduced mass the stretch of a bond to one of its atoms is too low, by up to about half where that atom is much the lighter. Reactants and products are each at their lowest found, and apart, from runs that aren't among those timed here. Atoms count as bonded within 1.22 times the sum of their covalent radii plus 0.1 Å, and hollows of different stacking aren't told apart.", "search": "The learned potential PET-MAD began 18 scans and 40 guesses with the bonds half made, and refined the lowest, which it also tried at 24 other places. Another learned potential climbed from 32 copies of the lowest tops. DFT tried 4 of the lowest paths, and a lower one may exist. Moves between sites and conformers are taken to be faster than the step. One calculator jumped between all these structures, which is the likely cause of any warning on its trajectory's energy.", "known_errors": ["Against 15 barriers of small molecules on Ru, Rh, Ir and NiAl, derived from measurements (three are those of functionals that match molecular beams, one of them RPBE), the mean absolute error was 0.41 eV (46% of the mean size) in rev-vdW-DF2, 0.50 (55%) in r²SCAN+rVV10, 0.35 (39%) in optB88-vdW and 0.16 (18%) in RPBE. On average rev-vdW-DF2 put the 7 from the gas 0.56 eV (77%) too low, the 5 splittings on the surface 0.29 eV (31%) too low and the 3 recombinations 0.28 eV (22%) too high. In rev-vdW-DF2, 29 differences between them of over 0.2 eV (0.87 on average) were 58% off, and 86% had the right sign. So rev-vdW-DF2 missed our pass mark (0.2 eV and 25%, with differences under 50% off and 85% right in sign). RPBE met it. Trends between faces are barely tested. No measured case had a halogen, a precursor or a large ligand, or was on Mo or a silicide.", "In all 26 whole reactions that were checked against tabulated enthalpies (of metal halides, carbonyls and RuO₄), all four methods put the way from the gaseous precursor to the film too far uphill, by a mean 1.6 to 1.9 eV a molecule (47% to 57% of the mean size). Their spread doesn't show this error, and how it's shared among the steps is unknown.", "A random 162 steps were searched again on PET-MAD alone, about three times as hard and from another seed. In rev-vdW-DF2 its top was over 0.1 eV lower (about 14% of a typical barrier) in 24, and that much higher in 11. Only 10 of the lower ones were converged saddles that lead to the products, and those were at most 0.5 eV lower.", "As a test of the program alone, VASP made r²SCAN+rVV10 single points on the same structures for 1099 steps of smaller fragments without spin. Its barriers differed from our DFT code's by a mean 0.004 eV (0.6% of their mean size), and by at most 0.03."], "outcome": "The top is a saddle that was converged on DFT's forces, with a negative curvature along its mode. DFT relaxations from its two sides gave the structures before and after it. Those could stop at 0.05 eV/Å, so either may be a shelf and no true minimum.", "top_above_the_reactants_eV": {"rev-vdW-DF2": 1.82, "r²SCAN+rVV10": 1.94, "optB88-vdW": 1.85, "RPBE": 1.97, "range": "0.15 eV, 8% of their mean size (0.12 eV without RPBE)"}, "reaction_energy_eV": {"rev-vdW-DF2": 0.36, "r²SCAN+rVV10": 0.34, "optB88-vdW": 0.35, "RPBE": 0.54, "range": "0.20 eV, 50% of their mean size (0.02 eV without RPBE)", "signs": "agree"}, "rates": {"about": "By transition-state theory, at kT/h over the highest in free energy of the top and the two sides, with no tunnelling, diffusion or count of equivalent paths. Where two fragments meet, a constant is per site, and is to be multiplied by both coverages. The adsorbate's atoms vibrate harmonically on a rigid slab, with imaginary modes and those under 50 cm⁻¹ raised to that, which understates the entropy of what is loosely bound.", "°C": [200, 300, 400], "forward": {"rev-vdW-DF2_zero_point_change_to_the_top_eV": -0.19, "rev-vdW-DF2_prefactor_over_the_top_at_300_°C_per_s": "1.0e+13", "log10_rate_constant_per_s": {"rev-vdW-DF2": [-4.5, -1.3, 0.9], "r²SCAN+rVV10": [-5.8, -2.4, -0.1], "optB88-vdW": [-4.7, -1.6, 0.7], "RPBE": [-6.0, -2.6, -0.2], "range": [1.5, 1.3, 1.1], "range_without_RPBE": [1.3, 1.1, 1.0]}}, "backward": {"rev-vdW-DF2_zero_point_change_to_the_top_eV": -0.05, "rev-vdW-DF2_prefactor_over_the_top_at_300_°C_per_s": "2.8e+13", "log10_rate_constant_per_s": {"rev-vdW-DF2": [-1.6, 1.1, 3.0], "r²SCAN+rVV10": [-3.1, -0.2, 1.9], "optB88-vdW": [-2.0, 0.7, 2.7], "RPBE": [-1.2, 1.4, 3.2], "range": [1.9, 1.6, 1.3], "range_without_RPBE": [1.5, 1.3, 1.1]}}}, "in_rev-vdW-DF2": {"apart": {"Ni(dmap)*": "Ni to 2 Ni and 3 Si; O to 1 Si", "Ni(CH3N(CH3)CH2C(CH3)O)*": "Ni to 1 Ni and 3 Si; C to 1 Si; O to 1 Si", "H*": "H to 1 Si"}, "along_the_path": {"before": {"eV_against_the_top_on_the_structures_mesh": -1.27, "parting_C6–H7_Å": 1.11, "bonded": "Ni to 3 Ni and 3 Si; O to 1 Si"}, "top": {"eV_against_the_top_on_the_structures_mesh": 0.0, "parting_C6–H7_Å": 1.95, "bonded": "Ni to 2 Ni and 3 Si; H to 1 Si; O to 1 Si"}, "after": {"eV_against_the_top_on_the_structures_mesh": -0.09, "parting_C6–H7_Å": 3.0, "bonded": "Ni to 2 Ni and 3 Si; H to 1 Si; O to 1 Si"}}, "at_the_top": {"bonds_to_the_slab_Å": {"Ni1–Si(s)": [2.2, 2.26, 2.28], "Ni1–Ni(s)": [2.48, 2.76], "H7–Si(s)": [1.57], "O8–Si(s)": [1.91]}, "own_bonds_Å": {"C2–C6": 1.49, "C6–O8": 1.29, "C6–C9": 1.51, "Ni1–N12": 2.04, "C9–N12": 1.48, "N12–C13": 1.49, "N12–C17": 1.49}, "bader_charge_e": -1.05, "bader_charges_e": {"Ni1": -0.21, "C2": 0.02, "C6": 0.72, "O8": -1.26, "C9": 0.31, "N12": -0.93, "C13": 0.28, "C17": 0.29}, "work_function_eV": {"clean": 4.92, "with_it": 3.4}, "d_band_centre_of_the_bonded_atoms_when_clean_eV": -2.2, "largest_move_of_a_slab_atom_Å": 0.19, "wavenumbers_cm-1": "356i 74 79 91 130 142 176 192 207 211 239 244 261 263 278 319 351 374 464 487 566 623 722 826 849 880 973 985 998 1015 1085 1120 1148 1188 1225 1256 1303 1345 1373 1389 1393 1416 1423 1423 1428 1432 1444 1450 1660 2802 2880 2888 2905 2943 2964 3000 3007 3020 3041 3063", "structure_Å": "Ni1 0.00 0.00 0.51; C2 1.74 -3.39 3.39; H3 0.88 -3.87 3.87; H4 2.46 -3.08 4.18; H5 2.26 -4.11 2.74; C6 1.34 -2.19 2.59; H7 0.36 -3.32 1.34; O8 2.24 -1.69 1.81; C9 0.14 -1.40 3.06; H10 0.21 -1.37 4.18; H11 -0.78 -1.95 2.82; N12 0.00 -0.03 2.55; C13 1.07 0.85 3.09; H14 2.06 0.49 2.79; H15 0.93 1.86 2.69; H16 1.01 0.88 4.20; C17 -1.30 0.50 3.03; H18 -1.33 0.48 4.14; H19 -1.43 1.53 2.67; H20 -2.12 -0.11 2.62; Ni(s) 0.70 -1.74 -1.51; Ni(s) 1.21 0.94 -1.44; Si(s) -0.84 1.79 -0.60; Si(s) -1.28 -1.58 -0.34; Si(s) 2.09 -0.81 0.13; Si(s) 0.58 -3.70 -0.16"}}, "run_times": ["a search for a fragment's poses with the learned potential PET-MAD (110 atoms): 758 s on 16 vCPUs (Intel Xeon).", "a search for a step's saddles with the learned potential PET-MAD (110 atoms): 1,232 s on 16 vCPUs (AMD EPYC).", "rev-vdW-DF2 search for a saddle and its ends in our DFT code, with the learned potential PET-MAD choosing the steps, 2 runs (110 atoms): 446 to 1,319 s each on 16 vCPUs (AMD EPYC).", "rev-vdW-DF2 relaxation of a slab in our DFT code (90 atoms): 40 s on 16 vCPUs (AMD EPYC).", "rev-vdW-DF2 single point on a slab in our DFT code, with a search for lower electronic states, 2 runs (90 atoms): 27 to 255 s each on 16 vCPUs (AMD EPYC).", "r²SCAN+rVV10 single point on a slab in our DFT code, with a search for lower electronic states, 2 runs (90 to 110 atoms): 126 to 178 s each on 16 vCPUs (AMD EPYC).", "optB88-vdW single point on a slab in our DFT code, with a search for lower electronic states, 2 runs (90 to 110 atoms): 44 to 101 s each on 16 vCPUs (AMD EPYC, Intel Xeon).", "RPBE single point on a slab in our DFT code, with a search for lower electronic states, 2 runs (90 to 110 atoms): 29 to 62 s each on 16 vCPUs (AMD EPYC).", "searches for saddles and their ends with a learned potential, and not DFT (110 atoms): 37 s on one shared H100.", "rev-vdW-DF2 single point on a slab in our DFT code, with a search for lower electronic states (110 atoms): 210 s on 32 vCPUs (AMD EPYC).", "rev-vdW-DF2 force constants of an adsorbate by finite differences in our DFT code, 4 runs (110 atoms): 733 to 1,845 s each on 16 vCPUs (AMD EPYC, Intel Xeon)."]}